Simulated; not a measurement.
{"formula": "C8H14F3PS", "space_group": "P-1", "property": "Bader charges", "method": {"name": "r²SCAN+rVV10, with Bader's analysis of the density", "program": "our DFT code", "known_error": "In our tests on over 100 crystals, our DFT code's and VASP's mean charges of an element differed by 0.01 e in the median, and by about 0.3 e at most, in perchlorates, where our DFT code's match a calculation with all the electrons."}, "notes": ["Sites are numbered by element in the order of the structure's list, and are given only where an element's atoms differ by 0.05 e or more.", "A Bader charge is not an oxidation state: in a salt it's usually smaller, and in an alloy it also counts how the atoms share the space.", "Our own script averages the atoms' charges, and gives any maximum of the density on a bond between two like atoms of a non-metal or metalloid to those atoms.", "The remaining notes are on the crystal's structure and ground state.", "In a crystal of molecules, the gap in r²SCAN+rVV10 was typically 35 to 45% narrower than by G₀W₀ in our tests."], "structure": {"cell": {"a": 6.564, "b": 8.486, "c": 9.822, "alpha": 83.11, "beta": 72.27, "gamma": 88.8}, "sites": [["C", "2i", 0.0438, 0.0324, 0.2698], ["C", "2i", 0.1742, 0.6853, 0.1651], ["C", "2i", 0.2098, 0.7465, 0.0069], ["C", "2i", 0.2101, 0.5071, 0.1861], ["C", "2i", 0.2841, 1.002, 0.2248], ["C", "2i", 0.2594, 0.7198, 0.4247], ["C", "2i", 0.3966, 0.0883, 0.3102], ["C", "2i", 0.3714, 0.6736, 0.5149], ["H", "2i", 0.0195, 0.1602, 0.2537], ["H", "2i", 0.0317, 0.0087, 0.6164], ["H", "2i", 0.0113, 0.7117, 0.2286], ["H", "2i", 0.0385, 0.0249, 0.7928], ["H", "2i", 0.0993, 0.6848, 0.967], ["H", "2i", 0.1046, 0.4456, 0.1419], ["H", "2i", 0.1835, 0.8739, 0.9894], ["H", "2i", 0.1758, 0.4613, 0.2995], ["H", "2i", 0.3524, 0.0446, 0.1099], ["H", "2i", 0.3725, 0.722, 0.9431], ["H", "2i", 0.3301, 0.0511, 0.4257], ["H", "2i", 0.3748, 0.4792, 0.1289], ["H", "2i", 0.3723, 0.2157, 0.292], ["H", "2i", 0.4317, 0.9334, 0.7219], ["P", "2i", 0.3537, 0.7915, 0.2342], ["S", "2i", 0.3429, 0.2437, 0.8565], ["F", "2i", 0.0426, 0.7117, 0.4833], ["F", "2i", 0.2824, 0.6232, 0.6516], ["F", "2i", 0.4198, 0.3302, 0.52]], "relaxed_in": "r²SCAN+rVV10", "starting_structure": "a measured one from the Crystallography Open Database"}, "values": {"mean_charges_e": {"C": 0.01, "H": 0.03, "P": 2.53, "S": -1.04, "F": -0.67}, "charges_of_unlike_sites_e": {"C1": -0.02, "C2": -0.57, "C3": -0.02, "C4": -0.02, "C5": -0.56, "C6": 0.13, "C7": -0.02, "C8": 1.2, "H1": 0.03, "H2": 0.01, "H3": 0.06, "H4": 0.03, "H5": 0.02, "H6": 0.02, "H7": 0.02, "H8": 0.02, "H9": 0.06, "H10": 0.02, "H11": 0.01, "H12": 0.03, "H13": 0.03, "H14": 0.03}, "mean_basin_volumes_Å3": {"C": 9.3, "H": 6.7, "P": 7.0, "S": 35.5, "F": 15.5}}, "ground_state": {"method": "r²SCAN+rVV10", "program": "our DFT code", "energy_above_hull_meV_per_atom": 196, "magnetic_order": "none"}, "notes_on_the_results": {"notes": ["The remaining notes are on the crystal's structure and ground state.", "Its volume ends 6% smaller than in the measured structure from which it began. The calculation leaves out thermal and zero-point expansion."]}, "run_times": {"this_property": ["Our DFT code, r²SCAN+rVV10 single point with Bader charges (54 atoms, 90 k-points): 38 s on 16 vCPUs (AMD EPYC)."]}}